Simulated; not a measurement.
{"formula": "V3Si", "space_group": "Pm-3n", "property": "the elastic constants, and the bulk, shear and Young's moduli", "method": {"name": "small strains, starting from the crystal as relaxed in PBE+D3", "program": "our DFT code", "run_in": "PBE+D3", "as_run": ["Our DFT code strained the relaxed crystal, in PBE+D3."], "in_general": "The cell is strained slightly along each independent direction, its atoms are relaxed, and the elastic constants are read from the stresses, in the ground state's own method and magnetic order. The moduli are Hill's means for a dense polycrystal at 0 K. They say how a perfect crystal gives at first, and nothing of when it yields or breaks. Our DFT code, VASP or ABINIT gives the forces and stresses, and our own scripts fit the constants to them. Outside our DFT code they also relax the atoms, and they correct VASP's stress for its cutoff."}, "notes": ["Our DFT code strained the relaxed crystal, in PBE+D3."], "values": {"bulk_modulus_in_GPa": 214, "shear_modulus_in_GPa": 59, "Young's_modulus_in_GPa": 161}, "structure": {"cell": {"a": 4.634}, "sites": [["V", "6c", 0.25, 0, 0.5], ["Si", "2a", 0, 0, 0]], "relaxed_in": "PBE+D3", "starting_structure": "a measured one from the Crystallography Open Database"}, "notes_on_the_results": {"notes": ["Elastic constants in GPa (atoms relaxed under strains of about 2%): C₁₁ = 266, C₁₂ = 188, C₄₄ = 77.5.", "A polycrystal, by Hill's mean: bulk modulus 214 GPa, shear modulus 58.8 GPa, Young's modulus 161 GPa, Poisson's ratio 0.37."]}, "run_times": {"this_calculation": ["Our DFT code, PBE+D3 relaxation in a fixed cell for the elastic constants, 2 runs (8 atoms, 15×15×15 k-mesh, 7 steps): 67 to 72 s each on 16 vCPUs (AMD EPYC)."]}}